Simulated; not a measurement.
{"formula": "ZnSnP2", "space_group": "I-42d", "property": "point defect", "of": {"defect": "Sn on Zn's site"}, "method": {"name": "HSE06 supercell at one k-point, with the atoms held where r²SCAN left them after a search in PBEsol, and corrected for its size", "program": "VASP 6.6.1, with our DFT code for the band gap and the permittivities, and pydefect 0.10.1 for the correction", "known_error": "This sort of defect wasn't checked systematically, but donors' levels deeper than 0.1 eV were 0.3 eV from measured ones on average, and anion vacancies' 0.5 eV."}, "notes": ["Charges from +2 to −2 were calculated, in a supercell of 48 atoms whose images lie 10.6 Å apart. There, at one mean-value k-point, away from Γ, VASP relaxed 17 defect structures with PBEsol, and then, with r²SCAN, the best at each charge that the defect held. A relaxation stops, often at its first step in the second functional, once it is predicted to gain under 4 meV more in the first or 8 meV in the second, and that gain is counted. One that runs out of steps may have up to 50 meV left. The size correction (after Kumagai and Oba) uses a static permittivity of 12.7 to 13.0 by axis.", "Only the nearest neighbours are listed, so longer bonds may be left out.", "The remaining notes are on the crystal's structure and ground state.", "The gap in r²SCAN is typically 20 to 30% too narrow, by our tests."], "caution": "Some of these results are doubtful; see the notes after them.", "structure": {"cell": {"a": 5.65, "c": 11.325}, "sites": [["Zn", "4a", 0, 0, 0], ["Sn", "4b", 0, 0, 0.5], ["P", "8d", 0.2283, 0.25, 0.125]], "relaxed_in": "r²SCAN", "starting_structure": "a calculated one from the Materials Project"}, "values": {"host_band_gap_eV": 1.67, "stable_charges": [2, 1, 0], "transition_levels": [{"charges": "+2/+1", "above_valence_band_eV": null, "below_conduction_band_eV": null}, {"charges": "+1/0", "above_valence_band_eV": null, "below_conduction_band_eV": null}]}, "ground_state": {"method": "r²SCAN", "program": "our DFT code", "energy_above_hull_meV_per_atom": 0, "magnetic_order": "none"}, "notes_on_the_results": {"notes": ["VASP then ran HSE06 on six of the defect's structures and on the perfect cell, with the atoms held. Those are the states that were stable in r²SCAN or might become so, and the hybrid hasn't tested any other charge. The valence-band top is the perfect cell's highest level, moved by r²SCAN's step from its k-point to the true top, and the gap of 1.7 eV is HSE06's by our DFT code. These values leave out spin–orbit coupling, which narrows the ground state's gap by 0.02 eV.", "A carrier is widely spread in the hybrid. In so small a cell its exchange with itself and the size correction then make its level too deep, so that isn't settled.", "As the Fermi level rises through the gap, the defect's charge goes from +2 to +1, then 0. (+2/+1) isn't settled, and came out 1.39 eV above the valence-band top and 0.28 eV below the conduction-band bottom. (+1/0) isn't settled, and came out 1.59 eV above the valence-band top and 0.09 eV below the conduction-band bottom. No negative state was found to be stable in the gap (though the crossing (0/−1) lies only 0.18 eV inside the conduction band).", "Counting from the valence-band top, the study from r²SCAN's energies, in the same gap, has (+2/+1) at 1.38 eV; (+1/0) at 1.44 eV.", "At a charge of +2, it has 4 P at 2.51 Å, where Zn had 4 P at 2.38 Å. At a charge of +1, with one unpaired electron and 32% of the atoms' spin on one Sn and one P, it has 4 P at 2.56 Å, where Zn had 4 P at 2.38 Å. At a charge of 0, it has 4 P at 2.62 to 3.20 Å, where Zn had 4 P at 2.38 Å, and lies 0.4 Å off the site, and one P atom has moved 1.2 Å away from the defect's site.", "At a charge of +1 a carrier has a wide orbital, which in so small a cell gains up to 0.12 eV too much by exchange with itself, so it may be bound that much less."]}, "run_times": {"this_property": ["Our DFT code, r²SCAN single point (8 atoms, 75 k-points): 4 s on 4 vCPUs (AMD EPYC 9R45).", "Our DFT code, HSE06 single point with band energies (8 atoms, 75 k-points, bands at 2 k-points): 29 s on 16 vCPUs (AMD EPYC).", "Our DFT code, r²SCAN single point with band energies (8 atoms, 5×5×5 k-mesh, bands at 4 k-points): 10 s on 4 vCPUs (AMD EPYC).", "Our DFT code, r²SCAN DFPT Γ-point phonons, permittivity and Born charges with their ground state (8 atoms, 147 k-points, 8×8×8 k-mesh for the density and further k-points of its own for the field's response): 30 s on 16 vCPUs (AMD EPYC).", "pydefect, finite-size charge corrections, 25 runs: 2 to 4 s each on 4 vCPUs, summing to 61 s.", "Its runs, timed or not, include those on the perfect crystal, and the semilocal search for the defect's structures."]}}